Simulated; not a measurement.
{"formula": "VCo6Si", "space_group": "P4/mmm", "property": "magnetic ground state among collinear orders", "method": {"name": "r²SCAN", "program": "dft", "known_error": "On metals of V to Ni other than oxides and halides in our tests, it told rightly whether a magnet has a net moment or is an antiferromagnet in 82 of 96, made strong magnets' net moments 14% too large on average, and gave moments to 13 of 22 that have no magnetic order. Its competing phases and elements may have used any of our builds. Put on one zero, their energies agreed within 0.13 meV per atom in nine of ten, but about one magnetic run in fifty ended in another state."}, "notes": ["The moments are spins alone, and a site's is that within a sphere whose radius is about 0.4 of its atom's shortest bond.", "A label such as Co1 counts that element's sites, in the structure's order.", "Moments that are too large can reverse the polarisation's sign, as they do in iron.", "r²SCAN puts the magnetic metals Cr, Fe and Co too low in energy beside many of their compounds, so one that has been made can seem unstable, most of all where that element is among its competing phases.", "In our tests r²SCAN made most magnetic metals' net moments too large, a few by over half. A weak moment can be several times too large, and even a large one may not be real."], "caution": "Some of these results are doubtful; see the notes after them.", "structure": {"cell": {"a": 4.942, "c": 3.557}, "sites": [["V", "1a", 0, 0, 0], ["Co", "2f", 0, 0.5, 0], ["Co", "4k", 0.2517, 0.2517, 0.5], ["Si", "1c", 0.5, 0.5, 0]], "relaxed_in": "r²SCAN", "starting_structure": "a calculated one from the Alexandria database"}, "values": {"magnetic_order": "ferrimagnetic", "kind_of_order_is_decided_in_this_method": true, "net_moment_μB_per_formula_unit": 6.61, "magnetisation_T": 0.89, "site_moments_μB": {"V": -1.33, "Co1": 1.35, "Co2": 1.49, "Si": -0.04}, "spin_polarisation_at_fermi_level_percent": -55, "list_of_orders": [{"order": "the ground state's order (spins opposed in none of the Co2–Co2 pairs at 2.45 Å, all of the Co1–V pairs at 2.47 Å, none of the Co1–Co2 pairs at 2.49 Å and none of the Co1–Co1 pairs at 3.49 Å)", "energy_meV_per_magnetic_atom": 0}, {"order": "spins opposed in none of the Co2–Co2 pairs at 2.45 Å, half of the Co1–Co2 pairs at 2.49 Å and none of the Co1–Co1 pairs at 3.49 Å (0.1 μB on V and 0.7 to 1.2 μB on Co)", "energy_meV_per_magnetic_atom": 55}, {"order": "spins opposed in half of the Co2–Co2 pairs at 2.45 Å, half of the Co1–Co2 pairs at 2.49 Å and half of the Co1–Co1 pairs at 3.49 Å (no moment on V and 0.8 to 1.1 μB on Co)", "energy_meV_per_magnetic_atom": 59}, {"order": "spins opposed in all of the Co2–Co2 pairs at 2.45 Å, half of the Co1–V pairs at 2.47 Å, half of the Co1–Co2 pairs at 2.49 Å and half of the Co1–Co1 pairs at 3.49 Å (0.3 μB on V and 0.9 to 1.2 μB on Co)", "energy_meV_per_magnetic_atom": 65}]}, "ground_state": {"method": "r²SCAN", "program": "dft", "energy_above_hull_meV_per_atom": 148}, "notes_on_the_results": {"notes": ["By their coarse meshes of k-points, the list's energies can be several meV off.", "The polarisation is averaged over about 0.1 eV, and is negative since it favours the minority spin.", "Spins are parallel out to 2.45 Å, and opposed in all of the Co1–V pairs at 2.47 Å and in none of the Co2–Co2 pairs at 2.49 Å.", "This is the lowest state found from 30 collinear starts. The list's distances and energies, per V or Co atom, are from rougher runs with fewer k-points, on the structure relaxed from parallel spins. Some spins of a parallel start turned over by themselves, so there is no relaxed parallel state to compare with. The list leaves out further states, from +62 up."]}}